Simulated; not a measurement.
{"formula": "Ca3Au2Al3", "space_group": "Pnma", "property": "Mössbauer parameters", "of": {"nucleus": "197Au"}, "method": {"name": "r²SCAN", "program": "dft", "known_error": "Those of linear gold(I) were 11 to 38% too small, and those of square-planar gold(III) up to 1.9 mm/s off, most of all where the measured one is near zero."}, "notes": ["Spin–orbit coupling is left out, which can move the gradients at and beside Au. In our tests it moved some heavy elements' by next to nothing, and Bi's in Bi₂Se₃ by over half.", "The line was fitted to shifts from −1.47 to +2.45 mm/s, so one outside that range may be further off."], "structure": {"cell": {"a": 8.226, "b": 15.498, "c": 5.863}, "sites": [["Ca", "4c", 0.1878, 0.25, 0.1173], ["Ca", "8d", 0.0401, 0.1097, 0.6159], ["Au", "8d", 0.1063, 0.6056, 0.8836], ["Al", "4c", 0.3435, 0.25, 0.6038], ["Al", "8d", 0.1804, 0.0362, 0.1159]], "relaxed_in": "r²SCAN", "starting_structure": "a calculated one from the Alexandria database"}, "values": {"sites": {"Au": {"isomer_shift_mm_per_s": null, "quadrupole_splitting_mm_per_s": 1.09, "Vzz_1e21_V_per_m2": 10.1, "asymmetry": 0.39, "Vzz_axis": "at 76° to its shortest bond (to Al)"}}}, "ground_state": {"method": "r²SCAN", "program": "dft", "energy_above_hull_meV_per_atom": 71, "magnetic_order": "none"}, "notes_on_the_results": {"notes": ["The parameters are for atoms at rest. Velocities are for the γ ray of 77.3 keV. The splitting has the sign of eQVzz, for the ground level's tabulated quadrupole moment Q of +547 mb (Stone, IAEA, INDC(NDS)-0833, 2021).", "At Au the isomer shift comes out as +5.41 mm/s.", "At Au, a coarser mesh of k-points changes the quadrupole splitting by 0.07 mm/s.", "By Löwdin's projections in the DFT code, Au's d orbitals hold 9.57 electrons, and dxy + dx²−y² − (dxz + dyz)/2 − dz² is −0.03, with z along the axis of Vzz. These counts move charge from anions to cations, so they compare only between sites with like neighbours, and to about 0.03 electron. A positive imbalance makes Vzz more positive, but uneven p orbitals, which aren't counted, often outweigh it.", "The isomer shift is against a source in Pt, from the density at the nucleus by a straight line that is fitted to the measured shifts of 12 sites. It misses those by nearly a fifth of their range, so the shift isn't given as a value."]}, "run_times": {"this_property": ["r²SCAN single point with electric field gradients (32 atoms, 140 k-points): 83 s on 4 vCPUs (Intel Xeon).", "r²SCAN single point with electric field gradients on a coarser k-mesh as a check (32 atoms, 105 k-points): 79 s on 4 vCPUs (Intel Xeon).", "r²SCAN single point (32 atoms, 120 k-points): 1.8 min on 16 vCPUs (Intel Xeon).", "Together these used 39 vCPU-minutes."]}}